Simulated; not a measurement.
{"formula": "MnInVF6", "space_group": "C2", "property": "refractive index and optical absorption", "method": {"name": "r²SCAN+U by independent particles, moved to HSE06's gap, without excitons, local fields, phonons or spin–orbit coupling", "program": "dft", "known_error": "We have no test on magnets, and in our tests on 54 other crystals with direct gaps over 1.2 eV, it missed the refractive index measured below the gap by 3% on average."}, "notes": ["In a magnet one shift for all transitions is crude, and those within an ion's own shell, which colour many such crystals, are missing.", "Spin–orbit coupling, which is left out, may change the gap and this spectrum.", "The onsets share the error of HSE06's gap. In our tests on 44 magnetic insulators of 3d metals, HSE06 missed the measured gap, mostly an edge of absorption, by 0.7 eV on average, and was usually too wide.", "Coordinates of k are in the reciprocal axes of the conventional cell.", "The remaining notes are on the crystal's structure and ground state.", "In our tests on five chlorides and bromides, the gap in r²SCAN with a U was up to 1.5 eV too narrow. We have tested no fluoride, whose gap may be several eV too narrow.", "r²SCAN+U can choose the wrong magnetic order, or give one to a crystal that really has none.", "With a U, an order of the d orbitals can distort a crystal far more than it really does."], "caution": "The crystal's structure or ground state is in some doubt; see the notes after the results.", "structure": {"cell": {"a": 5.537, "b": 9.489, "c": 5.779, "beta": 90.11}, "sites": [["Mn", "2a", 0, 0, 0], ["In", "2b", 0, 0.6805, 0.5], ["V", "2a", 0, 0.3372, 0], ["F", "4c", 0.1251, 0.1809, 0.1823], ["F", "4c", 0.1704, 0.4703, 0.1881], ["F", "4c", 0.201, 0.8519, 0.1922]], "relaxed_in": "r²SCAN+U (U = 1.7 eV on Mn and 1 eV on V)", "starting_structure": "a calculated one from the Alexandria database"}, "values": {"refractive_index_at_long_wavelengths": 1.61, "electronic_permittivity": 2.58, "refractive_index_at_589_nm": 1.64, "refractive_index_at_589_nm_by_polarisation": {"at 43° from c": 1.61, "along b": 1.65, "at 43° from a": 1.66}, "birefringence_at_long_wavelengths": 0.039, "birefringence_at_589_nm": 0.05, "abbe_number": 23, "onset_of_direct_absorption_at_1_per_μm_eV": 3.15, "onset_above_band_gap_eV": 0.05, "onset_of_direct_absorption_at_10_per_μm_eV": 5.26, "direct_absorption_at_589_nm_per_μm": 0, "efficiency_of_an_ideal_solar_cell_0.5_μm_thick_by_direct_absorption_percent": 2.5}, "ground_state": {"method": "r²SCAN+U", "program": "dft", "energy_above_hull_meV_per_atom": 53, "magnetic_order": "ferromagnetic", "kind_of_order_is_decided_in_this_method": false}, "notes_on_the_results": {"notes": ["Every transition is moved up by 1.49 eV, which makes the least direct gap 3.09 eV, as in HSE06. That is also its band gap.", "The transition across r²SCAN+U's least direct gap, at the zone-boundary point k = (0, 1, 0.5), is weak: its Kane energy 2|p|²/m is 0.05 eV, as a mean over polarisations. No transition at that point up to 3.0 eV higher has a mean Kane energy of 1 eV.", "Some polarisation reaches 1 per μm at 3.10 eV, and at 3.27 eV all of them do, a spread of 0.18 eV. The first polarisation lies at 33° from c and the last at 42° from a, 81° apart.", "Up to 10 eV, the mean ε₂, smoothed, has peaks of 0.23 at 3.3 eV, 0.25 at 3.9 eV, 0.26 at 4.4 eV and 3.0 at 7.0 eV.", "Sunlight (AM1.5G) offers 1.4 mA/cm² above the band gap of 3.09 eV, of which a film 500 nm thick on a mirror, with no reflection at its front, absorbs 1.0. With only the radiative loss of a perfect absorber with that gap, a film's efficiency would be 2.5%.", "The remaining notes are on the crystal's structure and ground state.", "The crystal's relaxation began in space group P312 with 9 atoms in the primitive cell, and didn't keep that symmetry.", "The magnetic order is undecided, since the lowest states are too close to rank with confidence.", "The gap depends on the order: in r²SCAN+U and on the same k-points, another state, with opposed spins and no net moment, has a gap that is 0.13 eV wider."]}, "run_times": {"this_property": ["HSE06 single point with band energies (9 atoms, 48 k-points, bands at 4 k-points, spin-polarised): 48 s on 16 vCPUs (AMD EPYC).", "r²SCAN+U single point with independent-particle optics, 2 runs (9 atoms, 288 k-points, spin-polarised): 56 s (1 k-point for the optics, 25 empty bands) and 3.3 min (42 empty bands) on 16 vCPUs (AMD EPYC).", "Together these used 81 vCPU-minutes."]}}